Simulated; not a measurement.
{"formula": "La9Ni5O19", "space_group": "Fmm2", "property": "relaxed structure and formation energy", "method": {"name": "r²SCAN+U (U = 2.4 eV on Ni)", "program": "dft", "known_error": "On oxides and halides with a U in our tests, it missed measured formation enthalpies by 0.03 eV per atom and volumes by 1% on average. Its competing phases and elements may have used any of our builds. Put on one zero, their energies agreed within 0.13 meV per atom in nine of ten, but about one magnetic run in fifty ended in another state."}, "notes": ["A learned potential took the relaxation's first steps, and DFT finished it. No distortion of lower symmetry was looked for, except any that an order of spins or orbitals brings, so the crystal may be unstable against one.", "The hull is built from a list of measured and predicted phases of these elements, in the same method. Most of those were relaxed by a learned potential and then loosely by DFT, which in a few left the potential's cell as it was.", "The energies of the metals with a U, and of O₂, F₂ and Cl₂, each have a shift that is fitted to measured formation enthalpies.", "A label such as La1 counts that element's sites, in the structure's order.", "The formation energy is relative to double hcp La, Ni's fitted energy and O₂'s fitted energy.", "Its gap is called direct or indirect in the zone of the magnetic cell, which is twice as large as the crystal's primitive cell and folds its bands.", "In our tests on oxides of divalent Mn or Ni, the gap in r²SCAN with a U was mostly too narrow, by up to 1.8 eV.", "r²SCAN+U can choose the wrong magnetic order, or give one to a crystal that really has none."], "caution": "Some of these results are doubtful; see the notes after them.", "structure": {"cell": {"a": 5.441, "b": 27.926, "c": 12.404}, "sites": [["La", "4a", 0, 0, 0], ["La", "8c", 0, 0.0906, 0.4573], ["La", "8c", 0, 0.1042, 0.7362], ["La", "8c", 0, 0.1993, 0.2372], ["La", "8c", 0, 0.2018, 0.9632], ["Ni", "4a", 0, 0, 0.6105], ["Ni", "8c", 0, 0.0986, 0.1069], ["Ni", "8c", 0, 0.199, 0.5946], ["O", "4a", 0, 0, 0.4477], ["O", "8b", 0.25, 0.25, 0.1097], ["O", "8c", 0, 0.0825, 0.9209], ["O", "8c", 0, 0.1149, 0.2755], ["O", "8c", 0, 0.1908, 0.7749], ["O", "8c", 0, 0.2118, 0.4216], ["O", "16e", 0.2335, 0.0497, 0.617], ["O", "16e", 0.2488, 0.1475, 0.581]], "relaxed_in": "r²SCAN+U (U = 2.4 eV on Ni)", "before_relaxation": {"source": "a calculated one from the Materials Project", "space_group": "Fmm2", "cell": {"a": 5.447, "b": 28.04, "c": 12.479}, "sites": [["La", "4a", 0, 0, 0], ["La", "8c", 0, 0.089, 0.4521], ["La", "8c", 0, 0.1042, 0.7309], ["La", "8c", 0, 0.1999, 0.2355], ["La", "8c", 0, 0.2016, 0.9572], ["Ni", "4a", 0, 0, 0.6036], ["Ni", "8c", 0, 0.1003, 0.1061], ["Ni", "8c", 0, 0.1999, 0.5896], ["O", "4a", 0, 0, 0.4409], ["O", "8b", 0.25, 0.25, 0.1047], ["O", "8c", 0, 0.0834, 0.9105], ["O", "8c", 0, 0.1169, 0.2734], ["O", "8c", 0, 0.1928, 0.7709], ["O", "8c", 0, 0.2126, 0.4177], ["O", "16e", 0.2389, 0.053, 0.6096], ["O", "16e", 0.249, 0.1498, 0.5775]]}}, "values": {"formation_energy_eV_per_atom": -2.896, "energy_above_hull_meV_per_atom": 66, "band_gap_eV": 0.41, "gap_is_direct": false, "least_direct_gap_eV": 0.73, "density_g_per_cm3": 6.51, "volume_Å3_per_atom": 14.28, "magnetic_order": "antiferromagnetic", "kind_of_order_is_decided_in_this_method": true, "net_moment_μB_per_formula_unit": 0.0, "dimensions_of_bonding": 3, "is_polar": true, "nearest_neighbours_Å": {"Ni–O": 1.88, "La–O": 2.31}, "neighbours": {"La1, La3 and La5": "8 O at 2.36 to 2.80 Å [more O from 3.37 Å]", "La2": "8 O at 2.36 to 2.77 Å [1 more O at 3.41 Å]", "La4": "9 O at 2.31 to 3.10 Å", "Ni1": "5 O (4 at 1.88 and 1 at 2.02 Å) [NiO₅ square pyramid]", "Ni2 and Ni3": "6 O at 1.96 to 2.35 Å [NiO₆ octahedron, uneven bonds, angles 86 to 95°]", "O1": "1 Ni at 2.02 Å and 4 La (2 at 2.53 and 2 at 2.80 Å)", "O2 and O8": "2 Ni at 1.96 to 1.98 Å (166 to 169° apart) and 4 La at 2.51 to 2.78 Å", "O3": "1 Ni at 2.35 Å and 4 La (1 at 2.37, 1 at 2.50 and 2 at 2.77 Å)", "O4 and O6": "1 Ni at 2.14 to 2.18 Å and 4 La (2 at 2.31 to 2.47 and 2 at 2.78 Å)", "O5": "1 Ni at 2.25 Å and 5 La (2 at 2.36 to 2.47, 2 at 2.77 and 1 at 3.10 Å)", "O7": "2 Ni at 1.88 and 2.00 Å (173° apart) and 3 La (1 at 2.47, 1 at 2.48 and 1 at 2.62 Å)"}, "shortest_distances_of_other_pairs_Å": {"La–Ni": 3.05, "La–La": 3.4, "Ni–Ni": 3.87}, "lowest_mixture_of_other_formulas": [{"formula": "La2O3", "space_group": "P-3m1", "share_of_atoms": 0.53, "formation_energy_eV_per_atom": -3.771, "structure_is_from": "the Materials Project"}, {"formula": "La4Ni3O10", "space_group": "Cmce", "share_of_atoms": 0.258, "formation_energy_eV_per_atom": -2.717, "structure_is_from": "the Materials Project"}, {"formula": "NiO", "space_group": "Fm-3m", "share_of_atoms": 0.212, "formation_energy_eV_per_atom": -1.234, "structure_is_from": "the Materials Project"}], "energy_above_that_mixture_meV_per_atom": 66}, "notes_on_the_results": {"notes": ["Through its 8 to 9 O, each La shares faces with 3 to 5 La and 3 to 4 Ni, edges with 0 to 3 La and 0 to 1 Ni, and corners with 8 to 9 La and 0 to 1 Ni. Through its 5 O, Ni1 shares faces with 4 La, edges with 2 La, and corners with 4 Ni (Ni–O–Ni 173°). Through its 6 O, Ni2 shares faces with 6 La, an edge with 1 La, and corners with 2 La and 4 Ni (Ni–O–Ni 166 to 173°). Through its 6 O, Ni3 shares faces with 7 La, an edge with 1 La, and corners with 2 La and 4 Ni (Ni–O–Ni 166 to 169°).", "No other structure of this formula was found to lie lower.", "Against the structure on which the magnetic orders were first compared, the lowest one's relaxation shifts atoms by up to 0.07 Å.", "Occupations of the d shells' natural orbitals, out of 1 for each spin, with U = 2.4 eV on Ni: Ni1, majority 0.99 × 3, 0.98, 0.72 and minority 0.99 × 3, 0.29, 0.26; Ni2, majority 1.00, 0.99 × 3, 0.96 and minority 0.99 × 3, 0.20, 0.15; Ni3, majority 1.00, 0.99 × 4 and minority 0.99 × 3, 0.21, 0.15.", "The electrons with a U may settle in several states, and this is the lowest that a search found in this cell."]}, "run_times": {"relaxation_and_ground_state": ["The learned potential PET-OMat, first guess at the structure, which DFT may not use (33 atoms): 16 s on 4 vCPUs (AMD EPYC).", "r²SCAN+U single point, 17 runs: from 41 s (33 atoms, 20 k-points, spin-polarised) to 8.0 min (33 atoms, 48 k-points, spin-polarised, light settings) on 4 vCPUs, summing to 42 min.", "r²SCAN+U single point, 16 runs (spin-polarised): from 20 s (66 atoms, 12 k-points, light settings) to 4.9 min (66 atoms, 108 k-points) on 16 vCPUs, summing to 20 min.", "r²SCAN+U single point, 3 runs (spin-polarised): from 5 s (66 atoms, 24 k-points, light settings) to 9 s (33 atoms, 240 k-points) on one H100 GPU, summing to 22 s.", "r²SCAN+U search for the lowest filling of the orbitals, 2 runs (9 k-points, spin-polarised, light settings): 3.8 min (66 atoms) and 3.8 min (33 atoms) on 4 vCPUs.", "r²SCAN+U relaxation, 5 runs (spin-polarised): from 87 s (33 atoms, 80 k-points, 6 steps) to 5.6 min (66 atoms, 40 k-points, 9 steps) on 16 vCPUs, summing to 15 min.", "r²SCAN+U single point with band energies, 2 runs (66 atoms, 120 k-points, spin-polarised): 5.6 min (bands at 29 k-points) and 5.6 min (bands at 44 k-points) on 16 vCPUs.", "Together these used 16 vCPU-hours and 22 s of an H100."]}}